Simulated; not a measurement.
{"formula": "Ca2Ag3Sn2", "space_group": "C2/m", "property": "Mössbauer parameters", "of": {"nucleus": "119Sn"}, "method": {"name": "r²SCAN", "program": "dft", "known_error": "In our tests its isomer shifts missed 27 measured ones by 0.12 mm/s on average, and its splittings were typically a quarter off, and too large for tin(II)."}, "notes": ["The parameters are for atoms at rest. Velocities are for the γ ray of 23.87 keV. The splitting has the sign of eQVzz, for the excited level's tabulated quadrupole moment Q of −132 mb (Stone, IAEA, INDC(NDS)-0833, 2021).", "The isomer shift is against CaSnO₃ or SnO₂, from the density at the nucleus by a straight line that is fitted to the measured shifts of 27 sites. How well it ranks similar crystals hasn't been tested.", "Spin–orbit coupling is left out, which can move the gradients at and beside Sn. In our tests it moved some heavy elements' by next to nothing, and Bi's in Bi₂Se₃ by over half.", "Where the asymmetry is near 1, the signs and Vzz's axis say little."], "structure": {"cell": {"a": 11.168, "b": 4.622, "c": 7.122, "beta": 113.96}, "sites": [["Ca", "4i", 0.3549, 0, 0.2486], ["Ag", "2a", 0, 0, 0], ["Ag", "4i", 0.0992, 0, 0.4294], ["Sn", "4i", 0.3576, 0, 0.7776]], "relaxed_in": "r²SCAN", "starting_structure": "a calculated one from the Alexandria database"}, "values": {"sites": {"Sn": {"isomer_shift_mm_per_s": 1.98, "quadrupole_splitting_mm_per_s": -1.38, "Vzz_1e21_V_per_m2": 14.8, "asymmetry": 0.87, "Vzz_axis": "towards a neighbouring Ag"}}}, "ground_state": {"method": "r²SCAN", "program": "dft", "energy_above_hull_meV_per_atom": 84, "magnetic_order": "none"}, "notes_on_the_results": {"notes": ["By Löwdin's projections, Sn's valence shell holds 1.54 s and 3.38 p electrons, of which the p orbital along the axis of Vzz holds 0.96 electrons, and the two across it 1.21 each on average. These counts move charge from anions to cations, so they compare only between sites with like neighbours, and to about 0.03 electron. In our tests such counts followed large changes of a gradient, but not always those of about 10%. In a few test crystals an s electron was worth about +3.6 mm/s of shift, and a p electron −0.4."]}, "run_times": {"this_property": ["r²SCAN single point with electric field gradients, 2 runs (7 atoms): 15 s (1,176 k-points) and 27 s (2,400 k-points) on 16 vCPUs (AMD EPYC).", "r²SCAN single point (7 atoms, 525 k-points): 13 s on 16 vCPUs (AMD EPYC).", "Together these used 15 vCPU-minutes."]}}